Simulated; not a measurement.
{"formula": "Sr2Cu2S3", "space_group": "C2/m", "property": "band gap under pressure", "method": {"name": "r²SCAN, from cells of slightly less and more volume with the shape and atoms relaxed, at 0 K", "program": "dft", "known_error": "In our tests of r²SCAN on nine mostly stiff crystals without moments, the gap's dE/d ln V was on average 1.0 eV from the measured one and its dE/dP 7 meV per GPa, though a soft crystal's error per GPa can be many times that."}, "notes": ["The remaining notes are on the crystal's structure and ground state.", "r²SCAN puts Cu's and Ag's filled d levels too high, so such a compound's gap is typically 0.6 to 1.1 eV too narrow, and can close."], "caution": "Some of these results are doubtful; see the notes after them.", "values": {"gap_slope_with_pressure_meV_per_GPa": null, "gap_slope_with_log_volume_eV": null, "least_direct_gap_slope_with_log_volume_eV": null, "hydrostatic_bulk_modulus_GPa": 62.0}, "structure": {"cell": {"a": 11.849, "b": 3.948, "c": 7.168, "beta": 120.98}, "sites": [["Sr", "4i", 0.4339, 0, 0.6745], ["Cu", "4i", 0.2213, 0, 0.0891], ["S", "2a", 0, 0, 0], ["S", "4i", 0.1802, 0, 0.7075]], "relaxed_in": "r²SCAN", "starting_structure": "a calculated one from the Alexandria database"}, "ground_state": {"method": "r²SCAN", "program": "dft", "energy_above_hull_meV_per_atom": 101, "band_gap_eV": 1.6, "magnetic_order": "none"}, "notes_on_the_results": {"notes": ["With 2% less and more volume (steps of 0.02 in ln V), and the shape and atoms relaxed, the pressure changes by +1.31 and −1.17 GPa, which is a bulk modulus of 62.0 GPa. Each 1% of volume changes a by 0.49%, b by 0.32% and c by 0.24%, and the angles too.", "The r²SCAN gap changes by +8 meV when squeezed and by −53 meV when stretched. Those make no single slope. The squeezed side alone gives a dE/d ln V of −0.41 eV and the stretched side −2.66, and neither counts as a result.", "The least direct gap changes by +59 meV when squeezed and by −69 meV when stretched. Those make no single slope. The squeezed side alone gives a dE/d ln V of −2.94 eV and the stretched side −3.45, and neither counts as a result.", "The remaining notes are on the crystal's structure and ground state.", "Another structure of this formula, one from Alexandria in space group C2/m too but 10% larger in volume, lies 36 meV per atom below the crystal."]}, "run_times": {"this_property": ["r²SCAN relaxation in a fixed cell, 9 runs (7 atoms, 288 k-points): from 8 s to 17 s (both of those: 3 steps) on 16 vCPUs (Intel Xeon), summing to 1.8 min.", "r²SCAN single point with band energies, 3 runs (7 atoms, 72 k-points, bands at 74 k-points): 11 to 22 s each on 4 vCPUs (Intel Xeon), summing to 55 s.", "Together these used 32 vCPU-minutes."]}}